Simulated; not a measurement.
{"formula": "Ni2PtSe4", "space_group": "Fd-3m", "property": "plasma frequency and Fermi velocity", "method": {"name": "r²SCAN", "program": "The DFT code and BoltzTraP2 26.3.1", "known_error": "In our tests on 28 metals, its plasma frequencies missed the measured ones by 13% in the median and were mostly too high, most of all in the magnets Fe and FeSn, at 1.7 and 2.6 times the measured."}, "notes": ["BoltzTraP2 interpolated the bands from 35 irreducible k-points. The sums over the Fermi surface are at 300 K, without spin–orbit coupling. The plasma frequency is Drude's, unscreened. All electrons are taken to have one mean free path λ, which isn't calculated. Correlations that make electrons heavier are left out."], "structure": {"origin_choice": 2, "cell": {"a": 10.14}, "sites": [["Ni", "16c", 0, 0, 0], ["Pt", "8b", 0.375, 0.375, 0.375], ["Se", "32e", 0.2368, 0.2368, 0.2368]], "relaxed_in": "r²SCAN", "starting_structure": "a calculated one from the Alexandria database"}, "values": {"plasma_frequency_eV": 3.92, "rms_fermi_velocity_1e5_m_per_s": 4.82, "resistivity_times_mean_free_path_1e-16_ohm_m2": 16.1}, "ground_state": {"method": "r²SCAN", "program": "dft", "energy_above_hull_meV_per_atom": 73, "magnetic_order": "none"}, "notes_on_the_results": {"notes": ["On their own k-mesh, these sums have 0.47 states per eV and atom at the Fermi level."]}, "run_times": {"this_property": ["r²SCAN single point with band energies, 2 runs (14 atoms, 6×6×6 k-mesh): 27 s (bands at 20 k-points) and 33 s (bands at 35 k-points) on 4 vCPUs (Intel Xeon).", "r²SCAN single point with band energies (14 atoms, 6×6×6 k-mesh, bands at 320 k-points): 25 s on 16 vCPUs (AMD EPYC).", "BoltzTraP2, band interpolation and Boltzmann transport, 2 runs (14 atoms, 7 bands): 8 s (20 irreducible k-points) and 8 s (35 irreducible k-points) on 4 vCPUs (AMD EPYC).", "Together these used 12 vCPU-minutes."]}}